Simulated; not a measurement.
{"material": "amorphous Co₇₅B₁₉C₆", "nominal_atomic_percent": {"B": 19.0, "C": 6.0, "Co": 75.0}, "how_its_cells_were_made": "The learned potential PET-OMat-S 1.0 cooled 4 melts of about 100 atoms (starting temperature 2400 to 2600 K) at 65 to 71 K/ps, with its pressure corrected to DFT's, to 45% of their starting temperature, and then to 300 K in a few ps. VASP, in r²SCAN at one k-point, with collinear spin from a ferromagnetic start, then relaxed each glass's atoms and volume at 0 K. So fast a quench leaves more disorder than a real glass has, and the composition may really crystallise or unmix.", "cell": "Number 3 of 4. One cell's values scatter about the glass's.", "atoms_in_the_cell": {"B": 19, "C": 6, "Co": 75}, "structure": {"method": "A learned potential's quench, relaxed in r²SCAN by VASP.", "cubic_cell_side_angstrom": 9.811, "positions_angstrom": {"B": [[9.56, 2.43, 5.64], [7.6, 5.87, 0.47], [5.6, 2.71, 7.07], [3.82, 9.59, 6.53], [7.3, 3.52, 3.52], [3.89, 9.75, 9.74], [2.5, 9.0, 0.82], [7.92, 8.87, 9.81], [3.02, 6.94, 8.34], [4.4, 2.34, 2.83], [7.63, 2.28, 0.03], [6.48, 5.08, 9.03], [3.08, 2.82, 9.73], [2.05, 5.44, 1.4], [4.17, 4.67, 5.22], [6.0, 0.91, 4.43], [9.28, 9.44, 6.79], [2.74, 1.17, 6.37], [1.36, 7.56, 4.65]], "C": [[0.68, 7.82, 8.49], [8.05, 6.77, 5.83], [6.49, 1.46, 0.79], [0.37, 1.39, 1.05], [9.51, 7.53, 1.93], [6.08, 6.21, 3.03]], "Co": [[1.65, 1.97, 4.77], [4.98, 6.36, 4.64], [3.26, 3.53, 3.97], [5.54, 0.88, 6.4], [0.82, 5.45, 8.48], [7.24, 5.25, 4.86], [5.44, 4.41, 3.07], [9.16, 7.26, 9.8], [0.11, 1.57, 2.91], [1.47, 3.98, 5.85], [6.34, 3.7, 0.79], [7.89, 1.71, 4.29], [8.29, 1.39, 7.04], [7.74, 5.5, 7.4], [6.01, 9.39, 0.58], [9.57, 9.55, 8.81], [7.15, 3.33, 8.2], [1.97, 3.25, 8.11], [9.42, 8.0, 5.32], [1.56, 7.27, 2.56], [3.62, 6.02, 2.56], [4.69, 3.68, 8.74], [8.99, 8.92, 3.19], [1.33, 4.25, 2.99], [3.3, 8.03, 4.01], [6.0, 1.36, 8.7], [1.94, 9.25, 5.73], [8.73, 4.43, 9.5], [1.71, 9.61, 3.38], [7.56, 3.33, 5.94], [8.73, 3.2, 1.76], [7.5, 7.62, 1.64], [5.58, 4.7, 6.63], [6.3, 7.33, 6.54], [6.75, 9.56, 3.0], [3.13, 5.2, 7.05], [3.92, 9.75, 2.22], [6.32, 2.06, 2.55], [8.27, 0.69, 1.2], [7.24, 7.44, 4.11], [1.45, 7.09, 6.81], [3.7, 2.95, 6.32], [9.51, 6.3, 3.65], [2.38, 8.92, 8.31], [7.66, 5.26, 2.47], [1.94, 1.08, 0.04], [2.42, 5.84, 4.71], [2.42, 1.92, 2.33], [4.08, 7.71, 0.35], [3.8, 0.96, 4.48], [0.58, 9.19, 1.26], [9.24, 3.82, 4.19], [3.68, 3.89, 1.5], [6.76, 7.32, 9.09], [5.22, 7.85, 2.54], [4.93, 8.85, 8.11], [9.69, 0.5, 5.05], [3.74, 7.54, 6.41], [8.83, 7.59, 7.52], [1.74, 7.19, 0.16], [9.45, 3.63, 7.32], [5.57, 2.85, 4.8], [3.01, 5.19, 9.49], [9.51, 2.12, 9.22], [5.56, 5.9, 1.02], [9.65, 5.61, 5.92], [3.7, 1.33, 8.17], [0.04, 5.58, 1.39], [0.89, 1.31, 7.19], [4.92, 6.24, 8.31], [7.48, 9.45, 5.45], [4.53, 1.71, 0.79], [7.2, 9.32, 7.86], [1.25, 3.54, 0.67], [5.26, 8.82, 4.92]]}}, "density": {"method": "The volume that VASP's r²SCAN gave after the learned potential's quench.", "known_error": "Against 31 measured amorphous metals it was 3% high on average, and its root-mean-square error in a change was 9%.", "g_per_cm3": 8.26}}